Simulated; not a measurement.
{"series": "Wet etching of SiH(SiH₃)₂–H, with 1 further water molecule", "what_changes": "the etchant", "about": "These values are gathered from the members' own records, and the series may have further members that aren't given here. A pair of members is compared in the methods that have both. The methods disagree on it if two put it in opposite orders, each by more than any stated margin, and it's otherwise too close to tell if one is within that margin. Signs are counted likewise. A percentage is null where the mean size is within the margin. Agreement between methods doesn't show that they're right.", "quantities": [{"quantity": "the free-energy barrier at 25 °C, in kJ/mol, as the largest rise from the separate reactants, their complex or an intermediate", "methods_and_checks": ["Each cluster is a free molecule, whose name gives the bond that breaks after a dash, or as atoms 1 and 2 of its SMILES, and one step's rate isn't a film's etch rate. The functionals' values are def2-TZVPD single points by PySCF 2.15.1, in SMD water unless another continuum is named, on B3LYP-D4's structures, which a learned potential proposed, and with B3LYP-D4's vibrations. Any CCSD(T) is Psi4 1.11's DLPNO, with MP2's correction to the basis limit and ωB97M-V's solvation. The separate reactants are the cluster alone, and the etchant with its waters, each at 1 mol/L but for water, which is pure. Every method's barrier is along the path whose top is the lowest found by ωB97M-V, though it may start from a minimum beside that path, and every method's highest free energy is on that same path, which needn't be the lowest by the other methods. These calculations missed their check against measurements. ωB97M-V's barriers are 13 kJ/mol (17%) off on average for molecules in water, and order 49 of 53 clearly different pairs rightly, but its differences are about as far off as the measured ones are large. Against films' etch rates it's 27 kJ/mol (30%) off for Si, Ge and their compounds, and 44 (54%) too low for metals' oxides. It orders only 24 of 35 clear pairs of films rightly, and wrongly makes nitride faster than silica in dilute HF, and Ge slower than Si in H₂O₂.", {"for": ["OH⁻", "F⁻", "HF₂⁻", "HO₂⁻, as an oxidant"], "about": "The continuum alone hydrates a small ion too weakly, so with few waters the separate reactants lie too high, by tens of kJ/mol where there are none, and the levels above them are too low. The barrier can still be much higher, with so little water to carry a proton or hydrate the group that leaves."}, {"for": ["OH⁻"], "about": "Water's own path also runs in such a bath, so a barrier above water's doesn't mean that this etchant slows the step."}, {"for": ["H₂O₂, as an oxidant", "HO₂⁻, as an oxidant"], "about": "In our oxidations by peroxides, ωB97M-V is on average 14 kJ/mol (about 12% of the barrier) above CCSD(T) at 100 highest saddles whose O–O is over 1.7 Å, by up to 49, but on average level with it at 292 shorter ones. So a barrier with a long O–O is probably too high, and its choice between two mechanisms with unlike O–O lengths is unreliable."}, {"for": ["H₂O₂, as an oxidant", "HO₂⁻, as an oxidant"], "about": "The products' complex is the lowest oxidised form that was found, which may lie further steps beyond the last saddle."}], "members": [{"member": "water", "note": "Direct.", "ωB97M-V": 164.4, "PBE0-D3(BJ)": 152.5, "r²SCAN-D4": 143.3, "LC-ωPBE-D3(BJ)": 167.8, "CCSD(T)": 176.9, "ωB97M-V in C-PCM": 166.7}, {"member": "OH⁻", "note": "Associative.", "ωB97M-V": 41.1, "PBE0-D3(BJ)": 41.3, "r²SCAN-D4": 38.9, "LC-ωPBE-D3(BJ)": 48.4, "CCSD(T)": 50.6, "ωB97M-V in C-PCM": 38.5}, {"member": "HF", "note": "Direct.", "ωB97M-V": 146.5, "PBE0-D3(BJ)": 143.0, "r²SCAN-D4": 132.8, "LC-ωPBE-D3(BJ)": 153.9, "CCSD(T)": 160.1, "ωB97M-V in C-PCM": 163.9}, {"member": "F⁻", "note": "Associative.", "ωB97M-V": 72.1, "PBE0-D3(BJ)": 78.4, "r²SCAN-D4": 66.1, "LC-ωPBE-D3(BJ)": 83.2, "CCSD(T)": 78.0, "ωB97M-V in C-PCM": 88.8}, {"member": "HF₂⁻", "note": "Associative. Its record lists a doubt.", "ωB97M-V": 80.4, "PBE0-D3(BJ)": 83.3, "r²SCAN-D4": 73.2, "LC-ωPBE-D3(BJ)": 86.8, "CCSD(T)": 92.4, "ωB97M-V in C-PCM": 83.9}, {"member": "H₂O₂, as an oxidant", "note": "Oxidation in several steps. Its record lists a doubt.", "ωB97M-V": 154.7, "PBE0-D3(BJ)": 145.7, "LC-ωPBE-D3(BJ)": 174.5, "ωB97M-V in C-PCM": 159.5}, {"member": "HO₂⁻, as an oxidant", "note": "Oxidation in several steps.", "ωB97M-V": 72.4, "PBE0-D3(BJ)": 55.4, "r²SCAN-D4": 24.2, "LC-ωPBE-D3(BJ)": 95.2, "CCSD(T)": 58.7, "ωB97M-V in C-PCM": 62.5}]}, {"quantity": "the path's highest free energy above the separate reactants at 25 °C, in kJ/mol", "methods_and_checks": ["Each cluster is a free molecule, whose name gives the bond that breaks after a dash, or as atoms 1 and 2 of its SMILES, and one step's rate isn't a film's etch rate. The functionals' values are def2-TZVPD single points by PySCF 2.15.1, in SMD water unless another continuum is named, on B3LYP-D4's structures, which a learned potential proposed, and with B3LYP-D4's vibrations. Any CCSD(T) is Psi4 1.11's DLPNO, with MP2's correction to the basis limit and ωB97M-V's solvation. The separate reactants are the cluster alone, and the etchant with its waters, each at 1 mol/L but for water, which is pure. Every method's barrier is along the path whose top is the lowest found by ωB97M-V, though it may start from a minimum beside that path, and every method's highest free energy is on that same path, which needn't be the lowest by the other methods. These calculations missed their check against measurements. ωB97M-V's barriers are 13 kJ/mol (17%) off on average for molecules in water, and order 49 of 53 clearly different pairs rightly, but its differences are about as far off as the measured ones are large. Against films' etch rates it's 27 kJ/mol (30%) off for Si, Ge and their compounds, and 44 (54%) too low for metals' oxides. It orders only 24 of 35 clear pairs of films rightly, and wrongly makes nitride faster than silica in dilute HF, and Ge slower than Si in H₂O₂.", {"for": ["OH⁻", "F⁻", "HF₂⁻", "HO₂⁻, as an oxidant"], "about": "The continuum alone hydrates a small ion too weakly, so with few waters the separate reactants lie too high, by tens of kJ/mol where there are none, and the levels above them are too low. The barrier can still be much higher, with so little water to carry a proton or hydrate the group that leaves."}, {"for": ["OH⁻"], "about": "Water's own path also runs in such a bath, so a barrier above water's doesn't mean that this etchant slows the step."}, {"for": ["H₂O₂, as an oxidant", "HO₂⁻, as an oxidant"], "about": "In our oxidations by peroxides, ωB97M-V is on average 14 kJ/mol (about 12% of the barrier) above CCSD(T) at 100 highest saddles whose O–O is over 1.7 Å, by up to 49, but on average level with it at 292 shorter ones. So a barrier with a long O–O is probably too high, and its choice between two mechanisms with unlike O–O lengths is unreliable."}, {"for": ["H₂O₂, as an oxidant", "HO₂⁻, as an oxidant"], "about": "The products' complex is the lowest oxidised form that was found, which may lie further steps beyond the last saddle."}], "members": [{"member": "water", "ωB97M-V": 164.4, "PBE0-D3(BJ)": 152.5, "r²SCAN-D4": 143.3, "LC-ωPBE-D3(BJ)": 167.8, "CCSD(T)": 176.9, "ωB97M-V in C-PCM": 166.7}, {"member": "OH⁻", "ωB97M-V": 41.1, "PBE0-D3(BJ)": 41.3, "r²SCAN-D4": 38.9, "LC-ωPBE-D3(BJ)": 48.4, "CCSD(T)": 50.6, "ωB97M-V in C-PCM": 30.7}, {"member": "HF", "ωB97M-V": 146.5, "PBE0-D3(BJ)": 143.0, "r²SCAN-D4": 132.8, "LC-ωPBE-D3(BJ)": 153.9, "CCSD(T)": 160.1, "ωB97M-V in C-PCM": 163.9}, {"member": "F⁻", "ωB97M-V": 72.1, "PBE0-D3(BJ)": 78.4, "r²SCAN-D4": 66.1, "LC-ωPBE-D3(BJ)": 83.2, "CCSD(T)": 78.0, "ωB97M-V in C-PCM": 88.8}, {"member": "HF₂⁻", "ωB97M-V": 80.4, "PBE0-D3(BJ)": 83.3, "r²SCAN-D4": 73.2, "LC-ωPBE-D3(BJ)": 86.8, "CCSD(T)": 92.4, "ωB97M-V in C-PCM": 83.9}, {"member": "H₂O₂, as an oxidant", "ωB97M-V": 154.7, "PBE0-D3(BJ)": 145.7, "LC-ωPBE-D3(BJ)": 174.5, "ωB97M-V in C-PCM": 159.5}, {"member": "HO₂⁻, as an oxidant", "ωB97M-V": 72.4, "PBE0-D3(BJ)": 55.4, "r²SCAN-D4": 24.2, "LC-ωPBE-D3(BJ)": 95.2, "CCSD(T)": 58.7, "ωB97M-V in C-PCM": 56.3}]}, {"quantity": "the free energy of the whole reaction with the neutral reagent, between separate molecules with no explicit water at 25 °C, in kJ/mol", "methods_and_checks": ["Each cluster is a free molecule, whose name gives the bond that breaks after a dash, or as atoms 1 and 2 of its SMILES, and one step's rate isn't a film's etch rate. The functionals' values are def2-TZVPD single points by PySCF 2.15.1, in SMD water unless another continuum is named, on B3LYP-D4's structures, which a learned potential proposed, and with B3LYP-D4's vibrations. Any CCSD(T) is Psi4 1.11's DLPNO, with MP2's correction to the basis limit and ωB97M-V's solvation. The separate reactants are the cluster alone, and the etchant with its waters, each at 1 mol/L but for water, which is pure.", "Against eight measured equilibria, ωB97M-V's net reactions are 28 kJ/mol (109%) too favourable for the four in which HF replaces a borate's OH, and 6 (47%) off on average for the rest.", {"for": ["HF"], "about": "Against the NBS tables (Wagman et al., J. Phys. Chem. Ref. Data 11, Suppl. 2, 1982), ωB97M-V in SMD hydrates a lone HF 14 kJ/mol (43%) too weakly, and a water 4 kJ/mol (16%) too strongly, which by itself makes the side with HF too high."}], "members": [{"member": "water", "ωB97M-V": -41.3, "PBE0-D3(BJ)": -34.7, "r²SCAN-D4": -45.9, "LC-ωPBE-D3(BJ)": -37.4, "CCSD(T)": -39.3, "ωB97M-V in C-PCM": -48.6}, {"member": "HF", "ωB97M-V": -73.3, "PBE0-D3(BJ)": -63.7, "r²SCAN-D4": -78.0, "LC-ωPBE-D3(BJ)": -67.9, "CCSD(T)": -70.8, "ωB97M-V in C-PCM": -77.9}, {"member": "H₂O₂, as an oxidant", "ωB97M-V": -398.8, "PBE0-D3(BJ)": -393.0, "r²SCAN-D4": -395.1, "LC-ωPBE-D3(BJ)": -399.4, "CCSD(T)": -409.6, "ωB97M-V in C-PCM": -396.2}], "agreement": {"margin": 4.0, "all methods": {"on_each_member's_sign": {"agree": 3, "disagree": 0}, "on_each_pair's_order": {"agree": 3, "disagree": 0}}, "PBE0-D3(BJ) against ωB97M-V": {"on_each_member's_sign": {"agree": 3, "disagree": 0}, "on_each_pair's_order": {"agree": 3, "disagree": 0}, "mean_difference": 7.33, "mean_absolute_difference_as_percent_of_the_mean_size": 4.3, "mean_absolute_difference_in_changes_between_members_as_percent_of_their_mean_size": 1.1}, "r²SCAN-D4 against ωB97M-V": {"on_each_member's_sign": {"agree": 3, "disagree": 0}, "on_each_pair's_order": {"agree": 3, "disagree": 0}, "mean_difference": -1.87, "mean_absolute_difference_as_percent_of_the_mean_size": 2.5, "mean_absolute_difference_in_changes_between_members_as_percent_of_their_mean_size": 2.3}, "LC-ωPBE-D3(BJ) against ωB97M-V": {"on_each_member's_sign": {"agree": 3, "disagree": 0}, "on_each_pair's_order": {"agree": 3, "disagree": 0}, "mean_difference": 2.9, "mean_absolute_difference_as_percent_of_the_mean_size": 1.9, "mean_absolute_difference_in_changes_between_members_as_percent_of_their_mean_size": 1.7}, "CCSD(T) against ωB97M-V": {"on_each_member's_sign": {"agree": 3, "disagree": 0}, "on_each_pair's_order": {"agree": 3, "disagree": 0}, "mean_difference": -2.1, "mean_absolute_difference_as_percent_of_the_mean_size": 3.0, "mean_absolute_difference_in_changes_between_members_as_percent_of_their_mean_size": 3.7}, "ωB97M-V in C-PCM against ωB97M-V": {"on_each_member's_sign": {"agree": 3, "disagree": 0}, "on_each_pair's_order": {"agree": 3, "disagree": 0}, "mean_difference": -3.1, "mean_absolute_difference_as_percent_of_the_mean_size": 2.8, "mean_absolute_difference_in_changes_between_members_as_percent_of_their_mean_size": 2.8}}}]}